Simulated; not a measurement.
{"formula": "Tl2InPaS4", "space_group": "P2/m", "property": "spin–orbit splittings at the band edges", "method": {"name": "r²SCAN with spin–orbit coupling", "program": "dft", "known_error": "In our tests on 11 semiconductors with no atom heavier than tellurium, r²SCAN's split-off energies were typically 5% under the measured ones (in Carrier and Wei, arXiv:cond-mat/0403409), while its gaps are usually too narrow, and its spin splittings have had only one test against measurement (Sakano et al., arXiv:1205.3005)."}, "notes": ["The bands, and so the gap, were made self-consistent with spin–orbit coupling, with no atom moved.", "The remaining notes are on the crystal's structure and ground state.", "Few compounds of Pa have been made, so a missing competing phase is likelier than usual."], "caution": "The crystal's structure or ground state is in some doubt; see the notes after the results.", "values": {"r²SCAN_gap_without_the_coupling_eV": 0.1, "r²SCAN_gap_with_the_coupling_eV": 0.0}, "structure": {"cell": {"a": 7.512, "b": 4.089, "c": 7.522, "beta": 107.66}, "sites": [["Tl", "1a", 0, 0, 0], ["Tl", "1e", 0.5, 0.5, 0], ["In", "1f", 0, 0.5, 0.5], ["Pa", "1g", 0.5, 0, 0.5], ["S", "2m", 0.28, 0, 0.7016], ["S", "2n", 0.2915, 0.5, 0.3]], "relaxed_in": "r²SCAN+rVV10", "starting_structure": "a calculated one from the Alexandria database"}, "ground_state": {"method": "r²SCAN+rVV10", "program": "dft", "energy_above_hull_meV_per_atom": 81, "magnetic_order": "none", "kind_of_order_is_decided_in_this_method": false}, "notes_on_the_results": {"notes": ["With the coupling any gap is under 0.05 eV in this functional, so there are no band edges to tell of.", "HSE06 with the coupling keeps a gap, of 0.37 eV.", "The remaining notes are on the crystal's structure and ground state.", "A rougher run with a net moment of 1 μB held in the primitive cell lay 12.9 meV per atom lower, so a state with moments probably lies lower.", "In r²SCAN+rVV10, a gap as narrow as this crystal's is often half the real one, or less.", "Spin–orbit coupling takes the ground state's density of states at the Fermi level from 0.00 to 0.23 per eV per atom."]}, "run_times": {"this_property": ["r²SCAN single point, 2 runs (8 atoms): 9 s (48 k-points) and 14 s (180 k-points) on 4 vCPUs (Intel Xeon).", "r²SCAN single point with band energies (8 atoms, 96 k-points, bands at 182 k-points): 5 s on 16 vCPUs (AMD EPYC).", "r²SCAN single point with band energies, 2 runs (8 atoms, 96 k-points): 16 s (bands at 15 k-points) and 19 s (bands at 52 k-points) on 4 vCPUs (Intel Xeon).", "r²SCAN+SOC single point with band energies (8 atoms, 72 k-points, with a search for the band edges over many further k-points): 11 s on 16 vCPUs (Intel Xeon).", "Together these used 8.1 vCPU-minutes."]}}